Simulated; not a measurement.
{"formula": "AuSn4", "space_group": "Ccce", "property": "pair of antisites", "of": {"defect": "Au and Sn on each other's sites", "charge": 0}, "method": {"name": "r²SCAN supercell, relaxed in a fixed cell", "program": "dft", "known_error": "It wasn't checked against measurement; in seven tests a larger cell changed it by up to 0.34 eV, and may change it by more where the two atoms aren't neighbours or leave their sites."}, "notes": ["Two nearby atoms of unlike elements, from among Au and Sn, were exchanged in a supercell of 60 atoms that repeats every 11.9 Å, and all atoms were relaxed in the fixed cell.", "The values leave out spin–orbit coupling.", "The remaining notes are on the crystal's structure and ground state.", "r²SCAN puts grey tin, the reference for Sn, about 0.1 eV per atom too far below white tin, the metal (against the real difference in Mehl et al., arXiv:2010.07168). So a metal's formation energy can be about 0.1 eV too high for each Sn atom, as our fit to measured intermetallics also finds, with a wide scatter. That changes its energy above the hull only where elemental Sn is a competing phase."], "structure": {"origin_choice": 2, "cell": {"a": 6.577, "b": 11.854, "c": 6.538}, "sites": [["Au", "4a", 0, 0.25, 0.25], ["Sn", "16i", 0.1647, 0.1194, 0.5852]], "relaxed_in": "r²SCAN", "starting_structure": "a calculated one from the Materials Project"}, "values": {"energy_to_exchange_two_nearby_atoms_eV": 0.82}, "ground_state": {"method": "r²SCAN", "program": "dft", "energy_above_hull_meV_per_atom": 85, "magnetic_order": "none"}, "notes_on_the_results": {"notes": ["The pair is Au–Sn (2.89 Å), whose exchange takes 0.82 eV.", "The mean distance to the atoms that were nearest to each site goes from 2.90 to 3.08 Å with Sn on Au's site (1 Au and 7 Sn, which end at 2.92 to 3.20 Å) and from 2.97 to 2.87 Å with Au on Sn's site (3 Sn and 1 Au). The only distance that shortens by 0.4 Å or more, to under 3.6 Å, is Au–Sn, from 3.46 to 2.98 Å.", "The final run's finer k-points raised the swap's energy by 0.09 eV, which is included. A learned potential (PET-OMat) gave DFT its first guess, and found no other low minimum by pushing the atoms around this pair, leaving aside any in which it goes back."]}, "run_times": {"this_property": ["The learned potential PET-OMat, relaxations of a supercell with an antisite pair (60 atoms, 1 defect position): 42 s on 16 vCPUs (AMD EPYC).", "r²SCAN relaxation in a fixed cell, 2 runs (60 atoms, 16 k-points): 82 s (4 steps) and 2.2 min (5 steps) on 16 vCPUs (AMD EPYC).", "r²SCAN single point, 2 runs: 17 s (10 atoms, 750 k-points) and 12 min (60 atoms, 5×5×5 k-mesh) on 16 vCPUs (AMD EPYC).", "r²SCAN single point (10 atoms, 96 k-points): 11 s on 4 vCPUs (AMD EPYC).", "Together these used 4.3 vCPU-hours.", "Its runs, timed or not, include those on the perfect crystal."]}}